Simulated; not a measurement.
{"formula": "TlCl", "space_group": "Pm-3m", "property": "relaxed structure and ground state", "method": {"name": "PBE", "program": "dft", "in_general": "The crystal is relaxed with density functional theory in a plane-wave PAW code, using PBE, a GGA functional, with spin. DFT starts from a learned potential's guess (PET-MAD or PET-OMat) where that lies near the starting structure, and from the starting structure too where the guess goes far. A few collinear magnetic orders are tried wherever a moment survives, and the relaxation keeps the starting symmetry unless such an order lowers it. All this is at 0 K, for perfectly ordered crystals, without zero-point energy, spin–orbit coupling, a Hubbard U or long-range dispersion forces.", "caveats": ["Spin–orbit coupling, which is left out, may narrow this gap. In our tests on 202 insulators with thallium, pooled over methods from PBE and r²SCAN to hybrids and G₀W₀, it took 0.15 eV off the gap in the median, and up to 1.0."]}, "structure": {"cell": {"a": 3.9}, "sites": [["Tl", "1a", 0, 0, 0], ["Cl", "1b", 0.5, 0.5, 0.5]], "relaxed_in": "PBE", "starting_structure": "a measured one from the Crystallography Open Database", "before_relaxation": {"space_group": "Pm-3m", "cell": {"a": 3.834}, "sites": [["Tl", "1a", 0, 0, 0], ["Cl", "1b", 0.5, 0.5, 0.5]]}}, "values": {"volume_Å3_per_atom": 29.66, "density_g_per_cm3": 6.71, "formation_energy_eV_per_atom": -1.007, "band_gap_eV": 2.2, "least_direct_gap_eV": 2.2, "magnetic_order": "none"}, "measured": ["Measured at an unlisted temperature: a = 3.834 Å (Wyckoff, Crystal Structures, volume 1, 1963; COD 9008794). That cell is probably in the old kX units, and so may be 0.2% too short. The relaxed volume is 5.2% larger."], "notes_on_the_results": {"notes": ["Relaxed TlCl: space group Pm-3m, 2 atoms in the primitive cell, 29.66 Å³ per atom, 6.71 g/cm³", "Neighbours: Tl has 8 Cl at 3.38 Å [TlCl₈ cube]. Cl has 8 Tl at 3.38 Å. The shortest Tl–Tl distance is 3.90 Å.", "Formation energy: −1.007 eV per atom, from hcp Tl (space group P6_3/mmc) and Cl₂ molecules.", "Magnetism: no moments survive from a start with parallel spins.", "Band gap (PBE): 2.20 eV, direct, at X. Spin–orbit coupling, which is left out, may narrow this gap. In our tests on 202 insulators with thallium, pooled over methods from PBE and r²SCAN to hybrids and G₀W₀, it took 0.15 eV off the gap in the median, and up to 1.0."]}, "run_times": {"this_calculation": ["The learned potential PET-MAD, first guess at the structure, which DFT may not use (2 atoms): 14 s on 4 vCPUs (AMD EPYC).", "PBE single point (2 atoms, 256 k-points, spin-polarised): 1 s on 4 vCPUs (Intel Xeon).", "PBE relaxation, 2 runs (2 atoms): 2 s (256 k-points, 7 steps) and 3 s (686 k-points, 3 steps) on 4 vCPUs (Intel Xeon).", "PBE single point with band energies, 2 runs (2 atoms, 128 k-points): 1 s (bands at 45 k-points) and 1 s (bands at 4 k-points) on 4 vCPUs.", "Together these used 88 vCPU-seconds."]}}